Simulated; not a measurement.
{"formula": "K4Ti3S14", "space_group": "C2/c", "property": "refractive index and optical absorption", "method": {"name": "r²SCAN by independent particles, moved to HSE06's gap, without excitons, local fields, phonons or spin–orbit coupling", "program": "dft", "known_error": "In our tests on 54 crystals with direct gaps over 1.2 eV, it missed the refractive index measured below the gap by 3% on average, while Abbe numbers were about a quarter too high, and absorption near the edge was often only half the measured."}, "notes": ["The onsets share the error of HSE06's gap. In our tests on 150 semiconductors to which it gave 1 to 4 eV, HSE06 missed the measured gap by 0.3 eV on average, and was up to about 1 eV too narrow in ionic ones.", "The remaining notes are on the crystal's structure and ground state.", "The gap in r²SCAN is typically 20 to 30% too narrow, by our tests."], "values": {"refractive_index_at_long_wavelengths": 2.37, "electronic_permittivity": 5.63, "refractive_index_at_589_nm": 2.67, "refractive_index_at_589_nm_by_polarisation": {"along b": 2.48, "at 9° from c": 2.49, "nearly perpendicular to the bc plane": 3.0}, "birefringence_at_long_wavelengths": 0.214, "birefringence_at_589_nm": 0.516, "abbe_number": null, "onset_of_direct_absorption_at_1_per_μm_eV": 2.24, "onset_above_band_gap_eV": 0.0, "onset_of_direct_absorption_at_10_per_μm_eV": 2.35, "direct_absorption_at_589_nm_per_μm": 0, "efficiency_of_an_ideal_solar_cell_0.5_μm_thick_by_direct_absorption_percent": 17.5}, "structure": {"cell": {"a": 21.122, "b": 8, "c": 13.053, "beta": 112.45}, "sites": [["K", "8f", 0.0718, 0.2404, 0.1476], ["K", "8f", 0.2007, 0.3212, 0.6103], ["Ti", "4e", 0, 0.7363, 0.25], ["Ti", "8f", 0.1676, 0.2539, 0.9153], ["S", "8f", 0.0385, 0.3479, 0.6016], ["S", "8f", 0.0696, 0.0852, 0.9196], ["S", "8f", 0.0863, 0.4883, 0.8689], ["S", "8f", 0.0954, 0.1616, 0.706], ["S", "8f", 0.1474, 0.0503, 0.399], ["S", "8f", 0.1733, 0.481, 0.3343], ["S", "8f", 0.2208, 0.2903, 0.1031]], "relaxed_in": "r²SCAN", "starting_structure": "a calculated one from the Materials Project"}, "ground_state": {"method": "r²SCAN", "program": "dft", "energy_above_hull_meV_per_atom": 0, "magnetic_order": "none"}, "notes_on_the_results": {"notes": ["Every transition is moved up by 0.79 eV, which makes the least direct gap 2.24 eV, as in HSE06. That is also its band gap.", "The transition across r²SCAN's least direct gap, at Γ, is weak: its Kane energy 2|p|²/m is 0.49 eV, as a mean over polarisations. The first transition at that point whose mean Kane energy is 1 eV or more lies 1.90 eV higher.", "Some polarisation reaches 1 per μm at 2.24 eV, and at 2.54 eV all of them do, a spread of 0.30 eV. The first polarisation lies at 39° from a and the last along b, 90° apart.", "Up to 9 eV, the mean ε₂, smoothed by 0.1 eV, has peaks of 1.7 at 2.4 eV, 6.4 at 4.5 eV, 5.9 at 5.8 eV and 5.3 at 7.6 eV.", "The mean index rises by 0.0151 from 656 to 486 nm, for an Abbe number of 110.5, which doesn't count, since the crystal absorbs at or near those wavelengths.", "Sunlight (AM1.5G) offers 9.9 mA/cm² above the band gap of 2.24 eV, of which a film 500 nm thick on a mirror, with no reflection at its front, absorbs 9.8. With only the radiative loss of a perfect absorber with that gap, a film's efficiency would be 17.5%."]}, "run_times": {"this_property": ["HSE06 single point with band energies (42 atoms, 9 k-points, bands at 6 k-points): 40 s on 32 vCPUs (AMD EPYC).", "r²SCAN single point with independent-particle optics (42 atoms, 24 k-points, 12-point k-mesh for the optics, 372 bands, k·p interpolation between the k-points): 53 s on 16 vCPUs (AMD EPYC).", "r²SCAN single point with independent-particle optics (42 atoms, 24 k-points, 1 k-point for the optics, 91 empty bands): 32 s on 16 vCPUs (AMD EPYC).", "Together these used 44 vCPU-minutes."]}}